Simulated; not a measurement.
{"formula": "VFe2Co", "space_group": "P4/mmm", "property": "magnetic ground state among collinear orders", "method": {"name": "r²SCAN", "program": "dft", "known_error": "On metals of V to Ni other than oxides and halides in our tests, it told rightly whether a magnet has a net moment or is an antiferromagnet in 82 of 96, made strong magnets' net moments 14% too large on average, and gave moments to 13 of 22 that have no magnetic order. Its competing phases and elements may have used any of our builds. Put on one zero, their energies agreed within 0.13 meV per atom in nine of ten, but about one magnetic run in fifty ended in another state."}, "notes": ["The moments are spins alone, and a site's is that within a sphere whose radius is about 0.4 of its atom's shortest bond.", "Moments that are too large can reverse the polarisation's sign, as they do in iron.", "r²SCAN puts the magnetic metals Cr, Fe and Co too low in energy beside many of their compounds, so one that has been made can seem unstable, most of all where that element is among its competing phases.", "In our tests r²SCAN made most magnetic metals' net moments too large, a few by over half. A weak moment can be several times too large, and even a large one may not be real."], "caution": "Some of these results are doubtful; see the notes after them.", "values": {"magnetic_order": "ferrimagnetic", "kind_of_order_is_decided_in_this_method": true, "net_moment_μB_per_formula_unit": 5.08, "magnetisation_T": 1.24, "site_moments_μB": {"V": -1.55, "Fe": 2.7, "Co": 1.87}, "spin_polarisation_at_fermi_level_percent": -24, "list_of_orders": [{"order": "the ground state's order (spins opposed in all of the Fe–V pairs at 2.50 Å, none of the Co–Fe pairs at 2.50 Å and all of the Co–V pairs at 2.86 Å)", "energy_meV_per_magnetic_atom": 0}, {"order": "spins opposed in half of the Fe–V pairs at 2.50 Å, half of the Co–Fe pairs at 2.50 Å and half of the Co–V pairs at 2.86 Å (0.2 μB on V)", "energy_meV_per_magnetic_atom": 239}, {"order": "spins opposed in half of the Co–Fe pairs at 2.50 Å (0.1 μB on V and 1.5 μB on Co)", "energy_meV_per_magnetic_atom": 263}]}, "structure": {"cell": {"a": 4.049, "c": 2.924}, "sites": [["V", "1a", 0, 0, 0], ["Fe", "2e", 0, 0.5, 0.5], ["Co", "1c", 0.5, 0.5, 0]], "relaxed_in": "r²SCAN", "starting_structure": "a calculated one from the Alexandria database"}, "ground_state": {"method": "r²SCAN", "program": "dft", "energy_above_hull_meV_per_atom": 82}, "notes_on_the_results": {"notes": ["By their coarse meshes of k-points, the list's energies can be several meV off.", "The polarisation is averaged over about 0.1 eV, and is negative since it favours the minority spin.", "The crystal's relaxation moved far from the starting structure.", "Spins are opposed in all of the Fe–V pairs at 2.50 Å and in all of the Co–V pairs at 2.86 Å.", "This is the lowest state found from 18 collinear starts. The list's distances and energies, per V or Fe or Co atom, are from rougher runs with fewer k-points, on the structure relaxed from parallel spins. Some spins of a parallel start turned over by themselves, so there is no relaxed parallel state to compare with. The list leaves out further states, from +264 up."]}}